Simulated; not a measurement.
{"formula": "RbPbI3", "space_group": "Pnma", "property": "electronic permittivity and Born charges", "method": {"name": "HSE06 perturbation theory, with the ions held, on the structure from r²SCAN+rVV10", "program": "dft", "known_error": "In our tests of HSE06 on 19 crystals without moments, the electronic permittivity was typically 2% from the measured one, and at worst 35% too low."}, "notes": ["The indices and the reflectance, at normal incidence, hold well below the gap and above the vibrations, and the polarisability is by Clausius and Mossotti's relation. A single permittivity is a mean over directions, and the single index and the reflectance follow from the mean electronic permittivity. The principal indices are listed lowest first, and the birefringence is their spread.", "Tensors have x along a and y in the plane of a and b, and a Born tensor is that of the atom at its site's listed position, with a row for each direction of the field. An element's sites are numbered in the structure's order.", "The structure's stability wasn't tested in HSE06.", "The values leave out spin–orbit coupling.", "The remaining notes are on the crystal's structure and ground state.", "Without spin–orbit coupling, the gap in r²SCAN+rVV10 of a halide of Tl or Pb is typically about 10% too narrow.", "With spin–orbit coupling a gap in r²SCAN+rVV10 is usually too narrow, so it needn't be nearer the real one than the gap without."], "caution": "Some of these results are doubtful; see the notes after them.", "values": {"electronic_permittivity": 4.51, "refractive_index": 2.12, "principal_refractive_indices": [2.073, 2.081, 2.214], "birefringence": 0.141, "reflectance_below_the_gap": 0.129, "electronic_polarisability_Å3_per_formula_unit": 27.2, "electronic_permittivity_tensor": [[4.3, 0, 0], [0, 4.9, 0], [0, 0, 4.33]], "born_charges_e": [{"site": "Rb", "mean": 1.37, "tensor": [[1.43, 0, -0.13], [0, 1.17, 0], [0.1, 0, 1.52]]}, {"site": "Pb", "mean": 3.33, "tensor": [[2.77, 0, 0.44], [0, 4.26, 0], [0.44, 0, 2.95]]}, {"site": "I1", "mean": -1.36, "tensor": [[-1.3, 0, -0.66], [0, -0.83, 0], [-0.59, 0, -1.94]]}, {"site": "I2", "mean": -1.62, "tensor": [[-1.33, 0, -0.55], [0, -2.54, 0], [-0.42, 0, -1.01]]}, {"site": "I3", "mean": -1.72, "tensor": [[-1.58, 0, -0.16], [0, -2.06, 0], [-0.15, 0, -1.51]]}]}, "measured": ["Measured on RbPbI3 (Pnma): electronic permittivity 4.82 (film, refractive index from interference)."], "structure": {"cell": {"a": 10.233, "b": 4.769, "c": 17.35}, "sites": [["Rb", "4c", 0.0866, 0.25, 0.1748], ["Pb", "4c", 0.3342, 0.25, 0.9412], ["I", "4c", 0.1917, 0.25, 0.7847], ["I", "4c", 0.3429, 0.25, 0.5104], ["I", "4c", 0.4722, 0.25, 0.1165]], "relaxed_in": "r²SCAN+rVV10", "starting_structure": "a calculated one from the Materials Project"}, "ground_state": {"method": "r²SCAN+rVV10", "program": "dft", "energy_above_hull_meV_per_atom": 0, "magnetic_order": "none"}, "notes_on_the_results": {"notes": ["Those differ slightly, which adds to the error of any difference between the runs, and can by itself fail a check.", "The field's k-mesh was a little too coarse. So HSE06's response is corrected by two thirds of the change that r²SCAN shows from that mesh to a converged one, since HSE06's electronic permittivity changed by about that share in our tests. Uncorrected, the mean electronic permittivity is 4.44.", "The remaining notes are on the crystal's structure and ground state.", "The ground state's band edges weren't searched for again with spin–orbit coupling, so its gap with that may be too wide."]}, "run_times": {"this_property": ["HSE06 single point (20 atoms, 6 k-points): 25 s on 16 vCPUs (AMD EPYC).", "HSE06 DFPT permittivity and Born charges with their ground state (20 atoms, 6 k-points): 26 min on 32 vCPUs (Intel Xeon).", "r²SCAN DFPT permittivity and Born charges with their ground state (20 atoms, 6 k-points): 2.1 min on 16 vCPUs (AMD EPYC).", "r²SCAN DFPT permittivity and Born charges with their ground state (20 atoms, 20 k-points, further k-points of its own for the field's response): 63 s on 16 vCPUs (AMD EPYC).", "Together these used 15 vCPU-hours."]}}